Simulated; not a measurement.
{"formula": "CaRhIn", "space_group": "Pnma", "property": "surface energy and work function", "of": {"face": "(0 0 1)", "termination": "Ca, with Rh at 0.44 Å beneath it as cut"}, "method": {"name": "r²SCAN on a slab", "program": "dft", "known_error": "In our r²SCAN tests, work functions were 0.2 eV too low on average and up to 0.7 (37 faces of 16 crystals), and five elements' mean surface energies within 21% of measurement; compounds' are untested."}, "notes": ["The surface stress is rough: in our test on one face of a metal, it went from 0.8 to 1.9 N/m with the mesh and the thickness.", "The cut breaks 18.9 Ca–In (3.29 to 3.35 Å), 12.6 Ca–Rh (3.08 Å) and 6.3 Rh–In (2.73 Å) bonds per nm², for the two new faces together.", "The slab is bare and stoichiometric. A learned potential (PET-OMat) chose its cut and starting positions, from which r²SCAN relaxed it. A reconstruction may have been missed, and no other thickness was tried."], "values": {"surface_energy_J_per_m2": 1.11, "work_function_eV": 2.99, "tensile_surface_stress_averaged_over_directions_N_per_m": 0.7, "outer_atoms_move_out_from_slab_middle_A": {"Ca": -0.06}}, "structure": {"cell": {"a": 7.303, "b": 4.339, "c": 8.254}, "sites": [["Ca", "4c", 0.0246, 0.25, 0.1766], ["Rh", "4c", 0.2786, 0.25, 0.8772], ["In", "4c", 0.1507, 0.25, 0.5669]], "relaxed_in": "r²SCAN", "starting_structure": "a calculated one from the Materials Project", "slab": {"atoms": 24, "thickness_A": 16.5, "surface_cell": {"a": 4.34, "b": 7.3, "gamma": 90.0}}}, "ground_state": {"method": "r²SCAN", "program": "dft", "energy_above_hull_meV_per_atom": 0, "magnetic_order": "none"}, "run_times": {"this_property": ["The learned potential PET-OMat, first guess at the structure, which DFT may not use (12 atoms): 8 s on 4 vCPUs (Intel Xeon).", "The learned potential PET-OMat, screening and relaxations of candidate slabs, 3 runs (at most 112 atoms): from 33 s (1 face) to 2.4 min (13 faces) on 16 vCPUs, summing to 3.9 min.", "r²SCAN relaxation in a fixed cell, 3 runs (24 atoms, cell with vacuum, 4 steps): from 32 s (36 k-points) to 71 s (45 k-points) on 16 vCPUs (AMD EPYC), summing to 2.3 min.", "r²SCAN single point, 6 runs: from 18 s (12 atoms, 819 k-points) to 62 s (24 atoms, 104 k-points, cell with vacuum) on 16 vCPUs (AMD EPYC), summing to 3.3 min.", "Together these used 2.5 vCPU-hours.", "These runs were for 3 cuts of its faces together."]}}